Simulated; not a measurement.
{"formula": "CoNiSi", "space_group": "Pnma", "property": "magnetocrystalline anisotropy and orbital moments", "method": {"name": "r²SCAN with spin–orbit coupling, in the projected form, by second variation, summed by tetrahedra, without the spins' canting", "program": "dft", "known_error": "On 20 ferromagnetic metals in our tests, given their measured structures and orders, it had the measured easy direction for 16 and the anisotropy constant within a factor of two for 10, but another order can reverse its sign. r²SCAN has no unique form for spins that can tilt. On 60 random magnets with small cells, in the DFT code but with smearing, older PAW data and coarser k-meshes, the spin–orbit part in its multicollinear form, which we trust less, differed from the projected form's by a median of 21%, and had the other sign for 6."}, "notes": ["The anisotropy is for 0 K, and includes the dipolar energy. We haven't tested the orbital moments against measurements.", "The remaining notes are on the crystal's structure and ground state.", "r²SCAN puts the magnetic metals Cr, Fe and Co too low in energy beside many of their compounds, so one that has been made can seem unstable, most of all where that element is among its competing phases.", "r²SCAN can give a metal moments that are too large, or that the real one lacks, and can choose the wrong order."], "caution": "The crystal's structure or ground state is in some doubt; see the notes after the results.", "values": {"anisotropy_constant_MJ_per_m3": 0.54, "anisotropy_energy_meV_per_magnetic_atom": 0.11, "easy_axis": "a", "hard_axis": "[0 0.18 1]", "direction_is_clear_of_the_k_point_error": true, "orbital_moments_μB": {"spins along a": {"Co": 0.048}, "spins along [0 1 −0.05]": {"Co": 0.047}}}, "structure": {"cell": {"a": 4.907, "b": 3.7, "c": 7.031}, "sites": [["Co", "4c", 0.0405, 0.25, 0.2119], ["Ni", "4c", 0.1728, 0.25, 0.5611], ["Si", "4c", 0.2077, 0.25, 0.8875]], "relaxed_in": "r²SCAN", "starting_structure": "a calculated one from the Materials Project"}, "ground_state": {"method": "r²SCAN", "program": "dft", "energy_above_hull_meV_per_atom": 6, "magnetic_order": "antiferromagnetic", "kind_of_order_is_decided_in_this_method": false}, "notes_on_the_results": {"notes": ["In the calculated order, spins are parallel out to 2.51 Å, and opposed in half of the Co–Co pairs at 3.53 Å and in all at 3.70 Å. The real crystal's pattern can be another.", "Spin–orbit coupling is added to the collinear state by second variation. In r²SCAN the spin moments within atomic spheres are Co ±1.22 μB.", "The easiest direction is a. Spins along [0 1 −0.05] cost 0.108 meV per magnetic atom more, and along [0 0.18 1], the hardest, 0.154. The barrier between the first two is K = 0.54 MJ/m³, to within about 0.02 from the k-points and how they are summed. The order has less symmetry than the crystal, and these directions are for one of its domains.", "In meV per magnetic atom, the energy along [0 1 −0.05] less that along a is made of +0.084 from spin–orbit coupling in second variation with smearing, +0.005 from removing the smearing and +0.019 from the dipolar fields between the atoms (without a sample's shape). Half the change in each element's spin–orbit energy is Co +0.069, Ni +0.014, Si +0.002. That splits what two elements cause together equally between them, and would add up to the first part if second order were exact.", "Orbital moments are means over a site's atoms, projected on orthogonalised (Löwdin) atomic orbitals, in second variation, and positive where parallel to the atom's spin.", "The dipolar part is summed over the spin density of the run without spin–orbit coupling. It leaves out each atom's field on itself, taking an atom to be all the points that lie nearest to it.", "In its projected form, r²SCAN sees the spin density only along the direction that is being tested, so a tilt of the spins away from that direction has no exchange field. Symmetry lets the spins cant when they lie along some of these directions. The projected form leaves out the energy of that canting, which can exceed the whole anisotropy, and reverse its sign.", "The finest k-mesh has 1,200 points. The directions' energies are summed on it by tetrahedra, which have no smearing but converge more slowly with the k-mesh. The density, the spin and orbital moments and the elements' shares have a Gaussian smearing of 0.1 eV. The PAW data and the cutoff, of 561 eV, are the defaults of the DFT code.", "The remaining notes are on the crystal's structure and ground state.", "The magnetic order is undecided, since the lowest states are too close to rank with confidence."]}, "run_times": {"this_property": ["r²SCAN single point (24 atoms, 150 k-points, spin-polarised): 62 s on 8 vCPUs (Intel Xeon).", "NumPy and SciPy, dipolar sum over the spin density: 15 s on 8 vCPUs (Intel Xeon).", "r²SCAN single point with force-theorem magnetic anisotropy, continued from the converged state (24 atoms, 150 k-points, 1,200-point k-mesh for the non-self-consistent bands, spin-polarised): 28 min on 8 vCPUs (Intel Xeon).", "Together these used 3.9 vCPU-hours."]}}